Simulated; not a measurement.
{"formula": "GdAu2Si2", "space_group": "I4/mmm", "property": "Mössbauer parameters", "of": {"nucleus": "155Gd"}, "method": {"name": "r²SCAN", "program": "dft", "known_error": "In our tests its isomer shifts missed 17 measured ones by 0.02 mm/s on average, of a range of 0.7."}, "notes": ["The parameters are for atoms at rest. Velocities are for the γ ray of 86.5 keV. The coupling is eQVzz, for the ground level's tabulated quadrupole moment Q of +1270 mb (Stone, IAEA, INDC(NDS)-0833, 2021).", "The isomer shift is against a source in SmPd₃, from the density at the nucleus by a straight line that is fitted to the measured shifts of 17 sites. Thirteen of those sites are in closely related silicides, and none is in an oxide. In our tests on three metals, Vzz was 0.4 to 1.6 times the measured one.", "Spin–orbit coupling is left out, which can move the gradients at and beside Gd and Au. In our tests it moved some heavy elements' by next to nothing, and Bi's in Bi₂Se₃ by over half.", "The gradients are those of the magnetic state, whose order, uneven filling of the orbitals or slight distortion can give a site a gradient or an asymmetry that the structure's symmetry forbids.", "The line was fitted to shifts from +0.02 to +0.7 mm/s, so one outside that range may be further off.", "The remaining notes are on the crystal's structure and ground state.", "r²SCAN can choose the wrong magnetic order in a metal."], "caution": "Some of these results are doubtful; see the notes after them.", "values": {"sites": {"Gd": {"isomer_shift_mm_per_s": 0.71, "quadrupole_coupling_mm_per_s": 0.05, "Vzz_1e21_V_per_m2": 0.109, "asymmetry": 0.67, "Vzz_axis": "along c"}}}, "structure": {"cell": {"a": 4.263, "c": 10.2}, "sites": [["Gd", "2a", 0, 0, 0], ["Au", "4d", 0, 0.5, 0.25], ["Si", "4e", 0, 0, 0.3872]], "relaxed_in": "r²SCAN", "starting_structure": "a measured one from the Crystallography Open Database"}, "ground_state": {"method": "r²SCAN", "program": "dft", "energy_above_hull_meV_per_atom": 0, "magnetic_order": "antiferromagnetic"}, "notes_on_the_results": {"notes": ["At Gd, a coarser mesh of k-points changes the quadrupole coupling by 0.01 mm/s.", "No hyperfine field is given, since in our tests at Eu and Gd its contact part was 3 to 8 times the whole measured field."]}, "run_times": {"this_property": ["r²SCAN single point with electric field gradients, 2 runs (10 atoms, spin-polarised): 88 s (1,080 k-points) and 3.8 min (2,304 k-points) on 16 vCPUs (AMD EPYC)."]}}